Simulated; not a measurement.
{"formula": "VMnNiPt", "space_group": "Pmmm", "property": "relaxed structure and formation energy", "method": {"name": "r²SCAN", "program": "our DFT code", "known_error": "On magnetic metals in our tests, it missed measured formation enthalpies by 0.08 eV per atom and volumes by 2% on average. Its competing phases and elements may have used any of our builds. Put on one zero, their energies agreed within 0.13 meV per atom in nine of ten, but about one magnetic run in fifty ended in another state."}, "notes": ["A learned potential took the relaxation's first steps, and DFT finished it. No distortion of lower symmetry was looked for, except any that an order of spins or orbitals brings, so the crystal may be unstable against one.", "The values with spin–orbit coupling rest on a further run, with no atom moved and the spins started along c. All the others leave it out.", "The hull is built from a list of measured and predicted phases of these elements, in the same method. Most of those were relaxed by a learned potential and then loosely by DFT, which in a few left the potential's cell as it was.", "In our tests the cohesive energies of 22 transition metals missed by 0.4 eV per atom on average, and a compound carries its elements' errors in proportion.", "The states at the Fermi level are averaged over about 0.1 eV.", "Our list of phases has no other structure of this formula, so none was compared.", "r²SCAN can give a metal moments that are too large, or that the real one lacks, and can choose the wrong order."], "values": {"formation_energy_eV_per_atom": -0.497, "energy_above_hull_meV_per_atom": 3, "cohesive_energy_eV_per_atom": 5.06, "band_gap_eV": 0.0, "states_at_fermi_level_per_eV_per_atom": 0.47, "unenhanced_sommerfeld_coefficient_mJ_per_K2_per_mol_of_atoms": 1.12, "density_g_per_cm3": 11.36, "volume_Å3_per_atom": 13.14, "magnetic_order": "ferrimagnetic", "kind_of_order_is_decided_in_this_method": true, "net_moment_μB_per_formula_unit": 1.82, "formation_energy_with_spin_orbit_eV_per_atom": -0.494, "band_gap_with_spin_orbit_eV": 0.0, "states_at_fermi_level_with_spin_orbit_per_eV_per_atom": 0.47, "dimensions_of_bonding": 3, "is_polar": false, "nearest_neighbours_Å": {"Ni–Pt": 2.63, "V–Mn": 2.63}, "neighbours": {"V": "4 Mn at 2.63 Å, 4 Pt at 2.65 Å and 4 Ni at 2.66 Å [cuboctahedron]", "Mn": "4 V at 2.63 Å, 4 Ni at 2.65 Å and 4 Pt at 2.66 Å [cuboctahedron]", "Ni": "4 Pt at 2.63 Å, 4 Mn at 2.65 Å and 4 V at 2.66 Å [cuboctahedron]", "Pt": "4 Ni at 2.63 Å, 4 V at 2.65 Å and 4 Mn at 2.66 Å [cuboctahedron]"}, "shortest_distances_of_other_pairs_Å": {"V–V": 3.72, "Mn–Mn": 3.72, "Ni–Ni": 3.72, "Pt–Pt": 3.72}, "lowest_mixture_of_other_formulas": [{"formula": "MnPt", "space_group": "P4/mmm", "share_of_atoms": 0.375, "formation_energy_eV_per_atom": -0.76, "structure_is_from": "the Materials Project"}, {"formula": "VNi3", "space_group": "I4/mmm", "share_of_atoms": 0.25, "formation_energy_eV_per_atom": -0.223, "structure_is_from": "the Materials Project"}, {"formula": "V3Pt", "space_group": "Pm-3n", "share_of_atoms": 0.25, "formation_energy_eV_per_atom": -0.492, "structure_is_from": "the Materials Project"}, {"formula": "MnNi", "space_group": "Pm-3m", "share_of_atoms": 0.125, "formation_energy_eV_per_atom": -0.292, "structure_is_from": "the Materials Project"}], "energy_above_that_mixture_meV_per_atom": 3}, "structure": {"cell": {"a": 3.73, "b": 3.722, "c": 3.786}, "sites": [["V", "1a", 0, 0, 0], ["Mn", "1f", 0.5, 0.5, 0], ["Ni", "1d", 0.5, 0, 0.5], ["Pt", "1g", 0, 0.5, 0.5]], "relaxed_in": "r²SCAN", "before_relaxation": {"source": "a calculated one from the Alexandria database", "space_group": "Pmmm", "cell": {"a": 3.695, "b": 3.706, "c": 3.822}, "sites": [["V", "1a", 0, 0, 0], ["Mn", "1f", 0.5, 0.5, 0], ["Ni", "1d", 0.5, 0, 0.5], ["Pt", "1g", 0, 0.5, 0.5]]}}, "repeats": [{"of": "relaxation and ground state", "report": ["VASP relaxed VMnNiPt again in r²SCAN, from our DFT code's structure but with its own starting spins, with VASP's own PAW files and energies of the elements. Our DFT code's values are in brackets.", "It has space group Pmmm, with a = 3.733 Å (3.730 Å), b = 3.723 Å (3.722 Å), c = 3.786 Å (3.786 Å).", "Formation energy: −0.498 eV per atom (−0.497).", "Volume: 13.15 Å³ per atom (13.14).", "Gap: 0.00 eV (0.00).", "Net moment: 1.82 μB per formula unit (1.82).", "Largest site moment: 3.45 μB (3.44).", "Magnetism: ferrimagnetic, with a net moment of 1.82 μB per formula unit (μ₀M = 0.404 T). Spins are opposed in all of the Mn–V pairs at 2.64 Å and in none of the Mn–Mn pairs at 3.73 Å. The moments within atomic spheres, whose radii are about 0.4 of each atom's shortest bond and so grow with it, are V −1.84, Mn 3.45, Ni 0.41, Pt 0.12 μB.", "This is the lowest state found from 12 collinear starts. On the structure relaxed from parallel spins, rougher runs with fewer k-points give the states these energies in meV per V or Mn atom, by the share of pairs that are opposed: this order (all of Mn–V at 2.64 Å, none of V–V at 3.73 Å and none at 3.78 Å), 0; all of Mn–V at 2.64 Å, none of V–V at 3.73 Å and all at 3.78 Å, +202; half of Mn–V at 2.64 Å, half of V–V at 3.73 Å and none at 3.78 Å, +312. Some spins of a parallel start turned over by themselves, so there is no relaxed parallel state to compare with. The list leaves out further states, from +314 up."], "run_times": {"this_calculation": ["The learned potential PET-OMat, finite-difference Hessian to precondition DFT's relaxation, 4 runs: from 5 s (4 atoms) to 9 s (8 atoms) on 4 vCPUs (AMD EPYC), summing to 32 s."]}}], "notes_on_the_results": {"notes": ["The formation energy is relative to bcc V, antiferromagnetic δ-Mn (lower in r²SCAN than its usual form), ferromagnetic fcc Ni and fcc Pt."]}, "run_times": {"relaxation_and_ground_state": ["The learned potential PET-OMat, first guess at the structure, which DFT may not use (4 atoms): 7 s on 4 vCPUs (Intel Xeon).", "Our DFT code, r²SCAN single point (4 atoms, 200 k-points, spin-polarised): 15 s on 4 vCPUs (AMD EPYC).", "Our DFT code, r²SCAN single point (8 atoms, 448 k-points, spin-polarised, light settings): 18 s on 16 vCPUs (AMD EPYC).", "Our DFT code, r²SCAN relaxation, 3 runs (spin-polarised): from 9 s (4 atoms, 686 k-points, 6 steps) to 25 s (8 atoms, 7×7×7 k-mesh, 8 steps) on 16 vCPUs (AMD EPYC), summing to 54 s.", "Our DFT code, r²SCAN single point, 12 runs (spin-polarised, light settings): from 10 s (4 atoms, 896 k-points) to 27 s (8 atoms, 448 k-points) on 4 vCPUs (AMD EPYC), summing to 3.5 min.", "Our DFT code, r²SCAN single point, 3 runs (spin-polarised): from 9 s (8 atoms, 432 k-points, light settings) to 23 s (8 atoms, 900 k-points) on 16 vCPUs (AMD EPYC), summing to 46 s.", "Our DFT code, r²SCAN single point with band energies (4 atoms, 4,056 k-points, bands at 629 k-points, spin-polarised): 16 s on 16 vCPUs (AMD EPYC).", "Our DFT code, r²SCAN single point with density of states (4 atoms, 2,662 k-points, spin-polarised): 20 s on 16 vCPUs (AMD EPYC).", "Our DFT code, r²SCAN+SOC single point with density of states (4 atoms, 2,662 k-points): 35 s on 16 vCPUs (AMD EPYC).", "Together these used 66 vCPU-minutes."]}}